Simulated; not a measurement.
{"formula": "TaRhAu2", "space_group": "Pmma", "property": "optical response and colour of a metal", "method": {"name": "r²SCAN", "program": "dft", "known_error": "In our tests on 21 metals, its reflectance near 633 nm missed the measured one by 4 percentage points in the median, but by 19 to 28 in copper, TiN and AuAl₂, and in an earlier test by 38 in VN."}, "notes": ["The spectrum is that of independent particles, without local fields or spin–orbit coupling. The free electrons' damping isn't calculated, but taken as 0.1 eV. The transitions between bands are smeared by 0.1 eV, and their lifetimes, which would smooth peaks and dips, are left out.", "A reflectance is a flat surface's at normal incidence, and the colour is that of its mirror reflection in daylight. They and ε are means over polarisations. The film is free-standing and has that mean ε, and the sunlight is AM1.5G. The sphere is far smaller than the wavelength, and a value for a range is a mean over photon energy.", "r²SCAN puts the filled d bands of Au too high, so any transitions from them begin too low, in a true metal by some tenths of an eV.", "The lowest plasmon is taken as the first energy at which ε₁ rises through zero with an ε₂ under 2, or under 5 if that zero is sharp. The strongest peak of energy loss can lie far higher. Over 8 eV ε₁ often grazes zero, so the plasmon can be many eV wide, and another zero could have counted. Its energy hasn't been tested against measurement."], "structure": {"cell": {"a": 4.438, "b": 3.318, "c": 9.109}, "sites": [["Ta", "2e", 0.25, 0, 0.1349], ["Rh", "2f", 0.25, 0.5, 0.9131], ["Au", "2e", 0.25, 0, 0.6617], ["Au", "2f", 0.25, 0.5, 0.3905]], "relaxed_in": "r²SCAN", "starting_structure": "a calculated one from the Alexandria database"}, "values": {"unscreened_plasma_energy_of_free_electrons_eV": 3.49, "least_unscreened_plasma_energy_over_polarisations_eV": 1.46, "polarisation_of_plasmon_and_onset": "along b", "lowest_plasmon_eV": 11.71, "interband_onset_eV": null, "reflectance_percent": {"450 nm": 55, "550 nm": 52, "633 nm": 52, "650 nm": 52}, "permittivity_at_633_nm": {"ε1": 5.2, "ε2": 22}, "interband_ε2": {"0.5 eV": 54, "0.75 eV": 42, "1 eV": 37, "1.25 eV": 38, "1.5 eV": 30, "2 eV": 21, "3 eV": 19, "5 eV": 12}, "colour_CIELAB": {"L*": 77, "a*": 0, "b*": -2, "C*": 2}, "sunlight_absorbed_by_an_opaque_piece_percent": 42, "daylight_through_a_10_nm_film_percent": 19, "width_of_hyperbolic_range_eV": 0.0, "absorption_of_a_small_sphere_in_water_um2_per_um3": {"400 to 700 nm": 11, "700 to 1350 nm": 4.4}, "mean_interband_ε2_from_800_to_2500_nm": 39}, "ground_state": {"method": "r²SCAN", "program": "dft", "energy_above_hull_meV_per_atom": 45, "magnetic_order": "none"}, "notes_on_the_results": {"notes": ["The free electrons' plasma energy is 3.49 eV (4.0 along a, 4.3 along b and 1.5 along c). The plasmon is given for light polarised along b, where the crystal conducts best. That polarisation's ε₁ first rises through zero at 1.03 eV, but with an ε₂ of 35 that is too damped to count as a plasmon. The lowest zero that is sharp, or has little loss, is the plasmon at 11.71 eV.", "For light polarised along b, the ε₂ of the transitions between bands is already over 1 at 0.3 eV, the lowest energy that is looked at, so no onset is given. A clear window, in which it stays under 1 just above the plasmon, is looked for only where the plasmon lies under 5 eV.", "At 633 nm, depending on the polarisation, it reflects 55% along a, 46% along b and 53% along c, a contrast of 9 points.", "The absorption of a small sphere of it in water has no strong, clear peak between 0.5 and 5 eV, but rises to 44 μm² per μm³ by 5 eV. The sphere's plasmon needs ε₁ near −3.5 and a small ε₂.", "From 2.65 eV to 4.13 eV, ε₁ is negative for one polarisation and positive for another, and that is the widest of several such stretches. But to count as hyperbolic it has to be larger in size than ε₂ in both, and no such range is 0.05 eV wide. Within that stretch it comes nearest at 3.84 eV, where ε is −3.3 + 15i along a, 5.1 + 16i along b and 0.05 + 15i along c."]}, "run_times": {"this_property": ["r²SCAN single point with independent-particle optics (8 atoms, 440 k-points, 220-point k-mesh for the optics, 131 bands, k·p interpolation between the k-points): 56 s on 4 vCPUs (AMD EPYC)."]}}